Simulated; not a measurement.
{"formula": "Ba4Cr2US9", "space_group": "P321", "property": "surface energy and band edges", "of": {"face": "(1 0 -1 1)", "terminations": ["S (out of CrS3), with S (out of BaS) at 0.61 Å and S at 0.93 Å beneath it as cut", "Ba (out of BaS), with CrS2 (out of CrS3) at 0.53 Å and Ba at 0.79 Å beneath it as cut"]}, "method": {"name": "r²SCAN+rVV10 on a slab", "program": "dft"}, "notes": ["The cut isn't flat, but goes round some atoms.", "The cut breaks 12.5 Ba–S (3.08 to 3.48 Å), 3.6 Cr–S (2.42 to 2.48 Å) and 1.8 U–S (2.67 to 2.74 Å) bonds per nm², besides 1.2 Ba–S (3.78 Å) contacts, for the two new faces together.", "The slab's two sides differ, so its energy and stress are their means, and any pair of numbers is in the order of the terminations.", "The slab is bare and stoichiometric. A learned potential (PET-OMat) chose its cut.", "The values leave out spin–orbit coupling.", "The remaining notes are on the crystal's structure and ground state.", "A partly filled 5f shell has several states in r²SCAN, and a calculation can end in one that is up to 0.1 eV per atom above the lowest, with another gap and another ranking of the magnetic orders.", "The ground state's moments on uranium are the spins alone, without the orbital moments that spin–orbit coupling brings. The real moments on uranium, and their order, may be quite different, or they may vanish.", "r²SCAN puts the filled 5f levels of uranium too high and the empty ones too low, so the real gap may be much wider than r²SCAN's.", "r²SCAN+rVV10 can choose the wrong magnetic order, or give one to a crystal that really has none."], "caution": "Some of these results are doubtful; see the notes after them.", "values": {"mean_surface_energy_J_per_m2": null, "ionisation_energy_eV": null, "electron_affinity_eV": null}, "structure": {"cell": {"a": 11.933, "c": 9.596}, "sites": [["Ba", "3e", 0.3737, 0, 0], ["Ba", "3f", 0.3196, 0, 0.5], ["Ba", "6g", 0.0431, 0.7042, 0.2508], ["Cr", "2c", 0, 0, 0.3468], ["Cr", "2d", "1/3", "2/3", 0.1034], ["Cr", "2d", "1/3", "2/3", 0.4146], ["U", "1a", 0, 0, 0], ["U", "2d", "1/3", "2/3", 0.7542], ["S", "3f", 0.8441, 0, 0.5], ["S", "6g", 0.0166, 0.1738, 0.8062], ["S", "6g", 0.1638, 0.5177, 0.2599], ["S", "6g", 0.1773, 0.6804, 0.5637], ["S", "6g", 0.1791, 0.6877, 0.9514]], "relaxed_in": "r²SCAN+rVV10", "starting_structure": "a calculated one from the Materials Project", "slab": {"atoms": 192, "thickness_A": 28.1, "surface_cell": {"a": 11.93, "b": 15.31, "gamma": 112.9}}}, "ground_state": {"method": "r²SCAN+rVV10", "program": "dft", "energy_above_hull_meV_per_atom": 0, "magnetic_order": "antiferromagnetic"}, "notes_on_the_results": {"notes": ["As cut, the slab has an electric field inside, from a polar cut or from charge that passes between its sides, and it wasn't relaxed. Another termination of this face needn't have one. Such a field tilts a slab's levels, and makes its energy depend on its thickness. So its figures are unreliable, and none is given as a value.", "The remaining notes are on the crystal's structure and ground state.", "In its magnetic order, a distortion shifts atoms by up to 0.03 Å, which is averaged out in the structure that is given.", "The ground state's band edges weren't searched for again with spin–orbit coupling, so its gap with that may be too wide."], "on_the_method": {"known_error": "None applies, since it gives no value."}}, "run_times": {"this_property": ["The learned potential PET-OMat, first guess at the structure, which DFT may not use (96 atoms): 11 s on 4 vCPUs (AMD EPYC).", "The learned potential PET-OMat, screening and relaxations of candidate slabs, 4 runs: from 98 s (at most 96 atoms, 1 face) to 4.3 min (at most 200 atoms, 3 faces) on 16 vCPUs (AMD EPYC), summing to 12 min.", "r²SCAN+rVV10 single point, 13 runs (spin-polarised): from 12 min (96 atoms, 16 k-points, cell with vacuum) to 1.7 h (192 atoms, 20 k-points, cell with vacuum) on 32 vCPUs, summing to 9.1 h.", "r²SCAN+rVV10 single point, 7 runs (96 atoms, spin-polarised): from 2.8 min (4 k-points, cell with vacuum) to 33 min (18 k-points) on 16 vCPUs, summing to 62 min.", "r²SCAN+rVV10 relaxation in a fixed cell, 5 runs (spin-polarised, cell with vacuum): from 5.5 min (96 atoms, 9 k-points, 2 steps) to 31 min (288 atoms, 4 k-points, 5 steps) on 32 vCPUs (Intel Xeon), summing to 88 min.", "r²SCAN+rVV10 relaxation in a fixed cell, 3 runs (96 atoms, 4 k-points, spin-polarised, cell with vacuum): from 4.3 min to 7.1 min (both of those: 6 steps) on 16 vCPUs, summing to 16 min.", "r²SCAN+rVV10 single point with band energies, 3 runs (spin-polarised, cell with vacuum): from 23 min (192 atoms, 4 k-points, bands at 14 k-points) to 43 min (288 atoms, 4 k-points, bands at 8 k-points) on 32 vCPUs (Intel Xeon), summing to 94 min.", "r²SCAN+rVV10 single point with band energies, 2 runs (96 atoms, bands at 1 k-point, spin-polarised): 45 s (3 k-points) and 2.0 min (12 k-points) on 16 vCPUs (AMD EPYC).", "r²SCAN+rVV10 single point, out of memory (288 atoms, 9 k-points, spin-polarised, cell with vacuum): 22 s on 16 vCPUs (Intel Xeon).", "HSE06 single point with band energies, 2 runs (96 atoms, 3 k-points, bands at 1 k-point, spin-polarised): 1.7 to 5.0 h each on 32 vCPUs (Intel Xeon).", "PBEsol+U single point, with its SCF unconverged, 2 runs (96 atoms, 3 k-points, spin-polarised): 23 to 30 min each on 16 vCPUs (AMD EPYC).", "PBEsol+U single point (96 atoms, 3 k-points, spin-polarised): 16 min on 32 vCPUs (Intel Xeon).", "PBEsol+U single point (96 atoms, 3 k-points, spin-polarised): 3.0 min on 16 vCPUs (AMD EPYC).", "PBEsol+U search for the lowest filling of the orbitals (96 atoms, 3 k-points, spin-polarised, light settings): 51 min on 16 vCPUs (AMD EPYC).", "HSE06 single point, out of memory (96 atoms, 4 k-points, spin-polarised, cell with vacuum): 42 s on 32 vCPUs (Intel Xeon).", "HSE06 single point, out of memory (96 atoms, 4 k-points, spin-polarised, cell with vacuum): 14 s on 16 vCPUs (AMD EPYC).", "HSE06 single point, with its SCF unconverged (96 atoms, 4 k-points, spin-polarised, cell with vacuum): 99 min on 32 vCPUs (Intel Xeon).", "Together these used 717 vCPU-hours.", "These runs were for 6 cuts of its faces together."]}}